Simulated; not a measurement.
{"property": "how strain changes a hop's barrier", "host": "zinc-blende BAs", "formula": "BAs", "defect": "an interstitial O", "symbol": "O_i", "method": "Plane-wave PAW DFT, in a supercell of 256 sites with one k-point away from Γ, Gaussian smearing of 0.01 eV and no symmetry, at 0 K and without vibrations, dispersion or spin–orbit coupling. The starts are the lowest form and the highest saddle of the lowest path for long-range travel that a search with elastic bands had found in r²SCAN, without strain and with an older build. r²SCAN relaxed the atoms to 0.005 eV/Å without strain, and to 0.01 at each strain of the series. The saddle, to twice those forces, came from a minimum-mode search that tested its curvature and order once but not its ends, and was mostly followed by relaxations across that mode and our own Newton steps along it. HSE06 and PBEsol each moved the atoms again, without strain. Each method has its own lattice and elastic constants, and its cutoff's middle is 570 eV in r²SCAN, 510 eV in HSE06 and 510 eV in PBEsol. Each relaxed cell was searched for lower electronic states. A strained one starts from the unstrained structure and magnetic order, so another form may come lower under strain. Dipoles come from the stress less the perfect supercell's, averaged over the defect's own symmetry.", "known_error": "This kind missed its check against measurements. The main methods missed five measured migration volumes, all small, by 93% of their mean size on average. Only one was in a host with a gap, germanium, where r²SCAN has the right sign but over twice the size. No saddle's anisotropy was checked. A migration volume can depend on the supercell's size, mostly in oxides and Ge. In r²SCAN a larger supercell changed 13 of 77 migration volumes by over 10% and 0.5 Å³, with a median of 19% among those. Ten of them were among the 32 in oxides, and two among the five in Ge.", "definitions": "Strain and stress are positive in tension. The conventional cell's a lies along x and its b in the plane of x and y, and tensors are listed as xx, yy, zz, yz, xz and xy. The elastic dipole is minus the formation energy's slope in the strain, with the atoms' chemical potentials fixed. The relaxation volume is that energy's slope in the pressure, where 1 Å³ is 6.24 meV/GPa. It's the crystal's change of volume at a fixed number of sites. An atom's listed neighbours are only its nearest, and may leave out bonds that are over about a tenth longer. The barrier is the saddle's energy over the lowest form's, which needn't lie beside it, and leaves out the defect's formation. The migration dipole is the saddle's less the mean over the lowest form's orientations, and a positive migration volume means that pressure raises the barrier. Under biaxial strain the crystal is a film on the named plane with a free face, and under uniaxial stress a bar along the named direction with free sides, both by linear elasticity. Slopes are for the printed orientation under each equivalent plane or direction. The series takes at each sign the one that lowers the energy most, as if the defect could turn, and does so for the form and the saddle separately, so it gives the easiest copy of this hop, which needn't be enough for long-range travel. The barrier's slopes hold only while a strain splits the lowest form's orientations by less than kT.", "notes": ["This charge needn't be the stable one at a given Fermi level.", "The series changes the barrier by more than the margin at which the search met another saddle on this path and another form. No such rival was strained, so at the larger strains this needn't be the barrier to travel."], "host_crystal": {"space_group": "F-43m", "a_b_c_Å": {"r²SCAN": [4.784, 4.784, 4.784], "HSE06": [4.771, 4.771, 4.771], "PBEsol": [4.767, 4.767, 4.767]}, "volume_per_atom_Å3": {"r²SCAN": 13.69, "HSE06": 13.58, "PBEsol": 13.54}, "bulk_modulus_GPa": {"r²SCAN": 141, "HSE06": 146, "PBEsol": 140}, "elastic_constants_in_r²SCAN_GPa": {"C11": 289, "C12": 66, "C44": 157}, "band_gap_eV": {"r²SCAN": 1.38, "HSE06": 1.82, "PBEsol": 1.08}, "gap_under_pressure_meV_per_GPa": {"r²SCAN": -7.1, "HSE06": -6.6, "PBEsol": -7.0}}, "lowest_form": {"charge": 0, "net_spin_μB": 0, "structure_in_r²SCAN": {"point_group_within_0.04_Å": "m", "in_words": "One O lies between the sites, with 1 B at 1.38 Å and 1 As at 1.72 Å. The host's other largest moves are As by 0.51 Å and B by 0.34 Å.", "nearest_atoms_Å": ["O 0.00 0.00 0.00", "B -0.54 1.14 0.55", "As 1.17 -0.47 -1.17"]}, "Bader_charges_and_volumes_in_r²SCAN": "O -1.47 e and 11.5 Å³; the perfect host's As -0.22 e and 18.7 Å³; the perfect host's B +0.22 e and 8.7 Å³", "elastic_dipole_eV": {"r²SCAN": [11.5, 9.9, 11.5, 7.1, -8.9, -7.1], "HSE06": [11.7, 10.0, 11.7, 7.2, -8.9, -7.2], "PBEsol": [11.0, 9.4, 11.0, 6.6, -8.4, -6.6]}, "relaxation_volume_Å3": {"r²SCAN": 12.5, "HSE06": 12.3, "PBEsol": 12.0}}, "saddle": {"charge": 0, "net_spin_μB": 0, "structure_in_r²SCAN": {"point_group_within_0.04_Å": "mm2", "in_words": "One O lies between the sites, with 2 B at 1.56 Å and 1 As at 1.81 Å. One As has 1 O at 1.81 Å and 2 B at 1.97 Å, and lies 0.76 Å from a site of As, which in the perfect crystal has 4 neighbours at a mean 2.07 Å. The host's other largest moves are B by 0.33 Å and B by 0.33 Å.", "nearest_atoms_Å": ["As -0.91 0.00 0.00", "O 0.91 0.00 0.00", "B 1.32 -1.06 1.06", "B 1.32 1.06 -1.06", "B -1.55 1.31 1.31", "B -1.55 -1.31 -1.31"]}, "Bader_charges_and_volumes_in_r²SCAN": "O -1.50 e and 11.1 Å³; As -0.12 e and 18.0 Å³", "elastic_dipole_eV": {"r²SCAN": [24.5, 1.7, 1.7, 8.2, 0.0, 0.0], "HSE06": [24.5, 1.5, 1.5, 8.7, 0.0, 0.0], "PBEsol": [23.1, 1.6, 1.6, 8.1, 0.0, 0.0]}, "relaxation_volume_Å3": {"r²SCAN": 10.6, "HSE06": 10.1, "PBEsol": 10.0}}, "hop": {"largest_moves_between_its_ends": "O by (0.0, 1.1, -1.1) Å and As by (0.0, -0.6, 0.6) Å", "barrier_eV": {"r²SCAN": 2.43, "HSE06": 2.44, "PBEsol": 2.13}, "migration_dipole_eV": {"r²SCAN": [13.5, -9.3, -9.3, 8.2, 0.0, 0.0], "HSE06": [13.3, -9.6, -9.6, 8.7, 0.0, 0.0], "PBEsol": [12.6, -8.9, -8.9, 8.1, 0.0, 0.0]}, "migration_volume_Å3": {"r²SCAN": -1.9, "HSE06": -2.1, "PBEsol": -2.0}, "slopes_of_the_barrier": {"meV_per_%_of_biaxial_strain": {"(0 0 1), (0 1 0)": {"r²SCAN": -85, "HSE06": -83, "PBEsol": -83}, "(1 0 0)": {"r²SCAN": 248, "HSE06": 255, "PBEsol": 243}}, "meV_per_%_of_strain_under_uniaxial_stress": {"[1 1 0], [1 -1 0], [1 0 -1], [1 0 1]": {"r²SCAN": -42, "HSE06": -41, "PBEsol": -41}, "[0 1 1]": {"r²SCAN": 38, "HSE06": 37, "PBEsol": 36}, "[0 1 -1]": {"r²SCAN": 205, "HSE06": 214, "PBEsol": 202}}}, "classical_rates_with_an_assumed_prefactor_of_1e13_per_s": {"at_400_°C": {"log10_of_hops_per_s": {"r²SCAN": -5.2, "HSE06": -5.2, "PBEsol": -2.9}, "factor_at_1_GPa_of_pressure": {"r²SCAN": 1.2, "HSE06": 1.3, "PBEsol": 1.2}, "range_of_the_methods_in_decades": 2.3}}}, "agreement_of_the_methods": "Each of the defect's volumes and slopes has 3 methods. Of the 8 that aren't close to zero, they agree on every sign, and their range is a median 5% of the largest size.", "series_in_r²SCAN": {"hydrostatic_pressure": {"volume_change_%": [-1.5, 0.0, 1.5], "pressure_GPa": [2.18, 0.0, -2.04], "lowest_form": {"change_in_formation_energy_meV": [167, 0, -163], "mean_distance_from_O_to_its_1_nearest_B_Å": [1.377, 1.378, 1.378]}, "saddle": {"change_in_formation_energy_meV": [142, 0, -138], "mean_distance_from_O_to_its_2_nearest_B_Å": [1.554, 1.559, 1.563]}, "barrier_eV": [2.407, 2.433, 2.457]}, "biaxial_strain_on_(0 0 1)_unless_another_is_named": {"strain_%": [-2.0, -1.0, 0.0, 1.0, 2.0], "stress_GPa": [-7.02, -3.38, 0.0, 3.12, 6.01], "volume_change_per_unit_strain": 1.54, "lowest_form": {"plane": ["(0 0 1)", "(0 0 1)", null, "(0 1 0)", "(0 1 0)"], "change_in_formation_energy_meV": [328, 163, 0, -183, -360], "mean_distance_from_O_to_its_1_nearest_B_Å": [1.376, 1.377, 1.378, 1.377, 1.376]}, "saddle": {"plane": ["(1 0 0)", "(1 0 0)", null, "(0 0 1)", "(0 0 1)"], "change_in_formation_energy_meV": [-180, -84, 0, -252, -499], "mean_distance_from_O_to_its_2_nearest_B_Å": [1.544, 1.552, 1.559, 1.561, 1.564]}, "barrier_eV": [1.924, 2.185, 2.433, 2.363, 2.294]}, "uniaxial_stress_along_[1 1 0]_unless_another_is_named": {"strain_%": [-1.0, 0.0, 1.0], "stress_GPa": [-3.29, 0.0, 3.1], "volume_change_per_unit_strain": 0.76, "lowest_form": {"direction": ["[1 0 1]", null, "[1 0 -1]"], "change_in_formation_energy_meV": [-1, 0, -179], "mean_distance_from_O_to_its_1_nearest_B_Å": [1.378, 1.378, 1.378]}, "saddle": {"direction": ["[0 1 -1]", null, "[1 1 0]"], "change_in_formation_energy_meV": [-128, 0, -126], "mean_distance_from_O_to_its_2_nearest_B_Å": [1.551, 1.559, 1.56]}, "barrier_eV": [2.306, 2.433, 2.485]}}, "run_times": ["r²SCAN relaxation and search for lower states of the perfect supercell, in the DFT code (256 atoms): 246 s on 32 vCPUs (AMD EPYC).", "r²SCAN relaxation and search for lower states, in the DFT code (257 atoms): 167 s on 32 vCPUs (AMD EPYC).", "r²SCAN relaxations and searches for lower states under strain of the perfect supercell, in the DFT code, 8 runs (256 atoms): 311 to 850 s each on 32 vCPUs (AMD EPYC, Intel Xeon).", "r²SCAN relaxations and searches for lower states under strain, in the DFT code (257 atoms): 1,038 s on 32 vCPUs (AMD EPYC).", "r²SCAN saddle search and search for lower states, in the DFT code (257 atoms): 1,762 s on 32 vCPUs (Intel Xeon).", "r²SCAN saddle searches and searches for lower states under strain, in the DFT code (257 atoms): 1,722 s on 32 vCPUs (Intel Xeon).", "HSE06 relaxation and search for lower states of the perfect supercell, in the DFT code (256 atoms): 62 s on one H200.", "HSE06 relaxation and search for lower states, in the DFT code (257 atoms): 58 s on one H200.", "HSE06 saddle search and search for lower states, in the DFT code (257 atoms): 62 s on one H200.", "PBEsol relaxation and search for lower states of the perfect supercell, in the DFT code (256 atoms): 235 s on 16 vCPUs (AMD EPYC).", "PBEsol relaxation and search for lower states, in the DFT code (257 atoms): 390 s on 16 vCPUs (Intel Xeon).", "PBEsol saddle search and search for lower states, in the DFT code (257 atoms): 162 s on 16 vCPUs (AMD EPYC)."]}